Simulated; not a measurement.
{"formula": "CrTiO4", "space_group": "P2_1/c", "property": "orbital make-up of the electronic states", "method": {"name": "r²SCAN+U (U = 1 eV on Cr and 1.4 eV on Ti), with Löwdin's projections of the states", "program": "our DFT code", "known_error": "In our tests on eleven compounds of Cr to Ni, VASP's U, which acts on other orbitals than our DFT code's, gave the d states 1 to 9 points more of the valence edge, in one made the lowest empty state another band's, and moved the d states' centre up by up to 0.4 eV and the anion's p down by up to 0.6 in the five where those were compared, while another choice of orbitals often changes a share by 10 to 60% of itself."}, "notes": ["Our DFT code projects the states on free atoms' orbitals, made orthogonal by Löwdin's method, and our own script averages over energy, so counts and shares are approximate.", "A shell's centre is the mean energy of the middle 80% of its filled states, over all its element's atoms, and its marks are the means around their 10% and 90% points. Its count includes its share of the bonds, so a formally empty shell has one too.", "What a shell has below the lowest energy that is counted, as in the 2s bands of N, O and F, is left out, so its count can be short.", "Energies are from the Fermi level, and states are counted down to −12 eV. A shell may have gaps between its marks, so its centre is a mean and needn't be a level. Weight in a distant band can pull a mark far out, and the centre too.", "The U lowers the filled states of the shell that it acts on and raises the empty ones, so these figures depend on its size.", "Densities of states are of both spins, and are converged to about 5%, except beside narrow peaks and in dips. Those at the Fermi level are averaged over about 0.1 eV, so beside a steep edge they take in its tail.", "The rest of the states lies in shells that aren't named, such as most elements' outer s, or in no orbital, as between the atoms. Most metals' empty p shells aren't projected on, so their neighbours' counts and shares take in part of that weight.", "The remaining notes are on the crystal's structure and ground state.", "r²SCAN+U can choose the wrong magnetic order, or give one to a crystal that really has none."], "caution": "The crystal's structure or ground state is in some doubt; see the notes after the results.", "values": {"filled_shells": {"Cr 3d": {"electrons_per_atom": 3.9, "centre_eV": -3.23, "lower_mark_eV": -5.7, "upper_mark_eV": -0.6}, "Ti 3d": {"electrons_per_atom": 1.8, "centre_eV": -4.05, "lower_mark_eV": -5.7, "upper_mark_eV": -1.7}, "O 2p": {"electrons_per_atom": 4.9, "centre_eV": -3.32, "lower_mark_eV": -5.5, "upper_mark_eV": -1.1}}, "states_at_the_fermi_level_per_eV_per_atom": 0.058, "mean_states_per_eV_per_atom_in_ranges_from_the_fermi_level": {"−1.5 to 0 eV": 0.48, "−0.3 to 0 eV": 0.16, "0 to 0.3 eV": 0.054, "0 to 1.5 eV": 0.11}, "shares_at_the_fermi_level_percent": {"O 2p": 47, "Cr 3d": 46, "Ti 3d": 5, "the rest": 2}, "states_at_the_fermi_level_per_eV_per_atom_of_its_element": {"Cr 3d": 0.16, "Ti 3d": 0.018, "O 2p": 0.041}}, "structure": {"cell": {"a": 5.387, "b": 4.504, "c": 5.369, "beta": 113.5}, "sites": [["Cr", "2a", 0, 0, 0], ["Ti", "2d", 0.5, 0, 0.5], ["O", "4e", 0.1459, 0.2048, 0.3473], ["O", "4e", 0.3452, 0.6932, 0.649]], "relaxed_in": "r²SCAN+U (U = 1 eV on Cr and 1.4 eV on Ti)", "starting_structure": "a calculated one from the Alexandria database"}, "ground_state": {"method": "r²SCAN+U", "program": "our DFT code", "energy_above_hull_meV_per_atom": 50, "magnetic_order": "ferromagnetic"}, "notes_on_the_results": {"notes": ["Within 1.5 eV of the Fermi level the density of states, per eV and atom and averaged over about 0.1 eV, is highest (0.78) at −1.30 eV. Within 1.5 eV of the Fermi level it is lowest (0.000) at the upper end of that range.", "The remaining notes are on the crystal's structure and ground state.", "The electrons with a U may settle in several states, and this is the lowest that a search found in this cell.", "The crystal comes out as a metal with its U, which suits insulators: a U favours moments, and an order of charges or orbitals that would open a gap can be missed."]}, "run_times": {"this_property": ["Our DFT code, r²SCAN+U single point with density of states (12 atoms, 392 k-points, 2,535-point k-mesh for the density of states, spin-polarised): 80 s on 16 vCPUs (AMD EPYC)."]}}